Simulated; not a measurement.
{"formula": "LaCo2Si2", "space_group": "I4/mmm", "property": "surface energy and work function", "of": {"face": "(1 0 3)", "termination": "Co, with Si at 0.45 Å beneath it as cut"}, "method": {"name": "r²SCAN on a slab", "program": "dft", "known_error": "In our r²SCAN tests on four faces of Fe and Ni, work functions were 0.25 to 1.0 eV too low, and Fe's mean surface energy matched measurement; other magnets' are untested."}, "notes": ["Those differ slightly, which adds to the error of any difference between the runs, and can by itself fail a check.", "The slab was started in the crystal's magnetic order, and no other was tried at the face.", "The surface stress is rough: in our test on one face of a metal, it went from 0.8 to 1.9 N/m with the mesh and the thickness.", "The moments are sizes, for each element's outermost atoms, however deep those lie. Each is within a sphere whose radius is about 0.4 of its atom's shortest bond, so a change in that bond at the face changes the value by that alone.", "The slab is bare and stoichiometric. A learned potential (PET-OMat) chose its cut and starting positions, from which r²SCAN relaxed it. A reconstruction may have been missed, and no other thickness was tried.", "The remaining notes are on the crystal's structure and ground state.", "r²SCAN can give a metal moments that are too large, or that the real one lacks, and can choose the wrong order."], "caution": "The crystal's structure or ground state is in some doubt; see the notes after the results.", "values": {"surface_energy_J_per_m2": 1.4, "work_function_eV": 3.64, "tensile_surface_stress_averaged_over_directions_N_per_m": 0.4, "outer_atoms_move_out_from_slab_middle_A": {"Co": -0.32}, "moment_within_spheres_of_topmost_atoms_μB": {"Co": 1.43}, "their_moment_within_spheres_in_the_crystal_μB": {"Co": 0.77}}, "structure": {"cell": {"a": 4.017, "c": 10.055}, "sites": [["La", "2a", 0, 0, 0], ["Co", "4d", 0, 0.5, 0.25], ["Si", "4e", 0, 0, 0.3578]], "relaxed_in": "r²SCAN", "starting_structure": "a calculated one from the Materials Project", "slab": {"atoms": 50, "thickness_A": 12.9, "surface_cell": {"a": 8.03, "b": 8.06, "gamma": 76.7}}}, "ground_state": {"method": "r²SCAN", "program": "dft", "energy_above_hull_meV_per_atom": 0, "magnetic_order": "antiferromagnetic"}, "notes_on_the_results": {"notes": ["The cut breaks 19.0 La–Co (3.22 Å), 12.7 La–Si (3.15 to 3.21 Å), 6.3 Co–Si (2.28 Å), 3.2 Co–Co (2.81 Å) and 3.2 La–La (4.02 Å) bonds per nm², for the two new faces together.", "The remaining notes are on the crystal's structure and ground state.", "In its magnetic order, a distortion strains the crystal by up to 1.3%, which is averaged out in the structure that is given."]}, "run_times": {"this_property": ["The learned potential PET-OMat, first guess at the structure, which DFT may not use (10 atoms): 7 s on 4 vCPUs (AMD EPYC).", "The learned potential PET-OMat, screening and relaxations of candidate slabs, 3 runs (at most 96 atoms): from 40 s (1 face) to 2.2 min (12 faces) on 16 vCPUs (Intel Xeon), summing to 3.6 min.", "r²SCAN relaxation in a fixed cell, 4 runs (spin-polarised, cell with vacuum): from 49 s (30 atoms, 49 k-points, 5 steps) to 2.0 min (30 atoms, 35 k-points, 8 steps) on 16 vCPUs (AMD EPYC), summing to 6.0 min.", "r²SCAN single point, 7 runs (spin-polarised): from 31 s (10 atoms, 1,300 k-points) to 3.1 min (50 atoms, 49 k-points, cell with vacuum) on 16 vCPUs (AMD EPYC), summing to 10 min.", "r²SCAN relaxation in a fixed cell (30 atoms, 35 k-points, spin-polarised, cell with vacuum, 8 steps): 19 min on 16 vCPUs (AMD EPYC).", "Together these used 10 vCPU-hours.", "These runs were for 4 cuts of its faces together."]}}